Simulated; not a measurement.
{"material": "amorphous SiO₂/largely crystalline HfO₂ with an oxide layer of 50% Gd and 50% Sm, at 3.6×10¹⁴ cations/cm²", "family": "thinner and thicker dipole layers between amorphous silica and largely crystalline hafnia", "design": {"dopant": "Sm", "codopant": "Gd", "share": 50, "cations": 4}, "added_cations_1e14_per_cm2": {"Gd": 1.81, "Sm": 1.81}, "method": "Learned potentials made this structure. NEP89 quenched the two films, and PET-MAD relaxed them, and then, with every mass set to 25 u, melted the middle of the stack at 5000 K, held it at 3200 K for 4.5 ps, cooled it to 1400 K in 9 ps and then to 100 K, and relaxed it. r²SCAN in VASP at 420 eV (PAW, Γ point, dipole correction) then relaxed it for up to 12 steps, towards 0.12 eV/Å. Atoms tagged 0 stayed where the potentials put them, and those tagged 2 moved as one body. A threshold shift is the vacuum step of a blank, which is the same stack with a layer of HfO₂, less this stack's. The learned potential is poor for open 4f shells, so it melted Y in place of Gd, and only the DFT relaxation tells the two apart. There Gd is trivalent, with its 4f electrons held in the core, so their levels are left out of the gap. The learned potential is poor for open 4f shells, so it melted Y in place of Sm, and only the DFT relaxation tells the two apart. There Sm is trivalent, with its 4f electrons held in the core, so their levels are left out of the gap. Our DFT code has no PAW file of Eu, Gd or Yb with 4f in the core, so VASP calculated these cells. The undoped ones are our DFT code's. The blank's layer has as many cations as this one. What HSE06 adds to the blank is taken from a blank with eight. No cell was tested for whether bonds still join the silica to the hafnia.", "check_against_measurements": "At this dose the method failed its check. With La, Al and Y, mean shifts from the blank were 0.165 V off, where predicting no shift gives 0.166, though the three came out in the measured order. From the stack with no layer, which wasn't the check's zero, they were 0.05 V off. The measured values were interpolated or scaled from other doses, and the other elements and quantities are unchecked at this one. Measured with Gd alone, in other stacks: about −0.35 V from a cap of unknown dose, though +0.11 V without the gate's silicon overlayer (Caraveo-Frescas et al., Applied Physics Letters, 2012). No measured shift was compared for Sm.", "limits": "There is no silicon channel, gate metal or fixed charge, and the layer was put at the interface by hand. The potentials have no explicit long-range electrostatics. PET-MAD's energies favour large dipoles more than r²SCAN's do, so it probably exaggerates differences between layers. The slab's free faces can set its gap. The melt's height is fixed by an assumed volume for each oxide, which the added thickness mostly repeats.", "note": "This is one small glass. Its step scatters from glass to glass by 0.6 to 1.2 V, depending on the layer, so only the mean of many is a prediction. A state's shares are of its weight inside VASP's PAW spheres, and another division would give other shares.", "caution": "Some of these results are doubtful; see the notes after them.", "zero_of_the_shifts": "The blank only adds HfO₂ to HfO₂, which should shift nothing, yet its vacuum step lies 0.21 ± 0.05 V from that of the stack with no layer, for an unknown cause. So the zero of these shifts is unsure by about that much, and those from the blank were mostly more negative than the measured ones.", "threshold_shift_of_all_cells_V": {"mean": -0.301, "standard_error": 0.076, "cells": 128, "mean_from_the_stack_with_no_layer": -0.088}, "r2SCAN": {"vacuum_step_hafnia_less_silica_eV": -1.621, "slab_gap_eV": 4.155, "highest_filled_state_shares": {"O": 0.94, "Si": 0.0, "Hf": 0.05, "Sm": 0.0, "Gd": 0.01}, "lowest_empty_state_shares": {"O": 0.14, "Si": 0.0, "Hf": 0.85, "Sm": 0.01, "Gd": 0.0}, "threshold_shift_V": 0.621, "largest_force_left_eV_per_angstrom": 0.804, "dopants": {"Gd": {"effective_coordination_number": 5.8, "oxygen_bond_angstrom": 2.299, "share_of_its_oxygens_on_Si": 0.38, "share_of_its_oxygens_on_Hf": 0.69}, "Sm": {"effective_coordination_number": 5.25, "oxygen_bond_angstrom": 2.332, "share_of_its_oxygens_on_Si": 0.36, "share_of_its_oxygens_on_Hf": 0.73}}, "Si_O_Si_bridges": 43, "oxygens_on_one_Si": 10, "O_O_bonds": 0}, "structure_from_the_learned_potentials": {"cell_angstrom": [10.5, 10.5, 28.0], "elements": "O O Si O O O O Si Si O O Si O O O Si O O Si Si Si O O Si O O O Si O O Si Si O O O O O Si Si O O O Si Si O O Si O O Si O O O O O O O O O Si O Si Si O O O O Si Si O O Si O Hf O Hf O Hf Hf O O Hf Hf O O O O Hf O O O O O O O Hf O Hf O Hf O Hf O O Hf O O Hf O O O Hf O Hf O O O O O Hf O O O Hf O O O O Hf Hf O Hf Hf Hf O O O Hf O O O O O Hf O O O Sm O O Gd Sm Gd O", "tags": "0111010001010011100100100000110011000100101011101110101000011010111101111122111211212222112221121111121221112222222211111211121212211212222112221111111111", "positions_angstrom": [[2.293, 9.936, 7.233], [9.877, 0.717, 12.092], [3.819, 6.741, 11.058], [2.63, 5.692, 10.654], [10.026, 10.475, 7.438], [9.398, 7.836, 11.767], [7.614, 9.796, 6.129], [3.198, 8.731, 6.638], [0.568, 2.601, 8.706], [8.9, 3.15, 12.1], [9.346, 1.275, 5.341], [4.347, 0.327, 12.13], [1.461, 1.271, 8.714], [9.196, 4.045, 5.472], [7.369, 3.609, 14.541], [6.538, 6.006, 9.827], [7.387, 8.361, 13.194], [6.15, 9.936, 8.285], [1.002, 10.329, 8.132], [8.513, 4.626, 11.588], [3.392, 6.002, 7.514], [3.493, 7.612, 7.791], [7.828, 5.766, 12.669], [0.441, 7.893, 5.838], [5.853, 1.203, 6.323], [0.282, 7.858, 7.48], [1.754, 5.787, 7.581], [6.083, 5.442, 6.78], [7.2, 7.316, 10.555], [5.518, 0.515, 10.948], [0.398, 6.431, 8.29], [9.341, 2.633, 6.262], [7.502, 4.748, 10.298], [3.449, 3.226, 10.76], [2.081, 8.043, 5.566], [0.166, 2.857, 7.164], [4.703, 9.292, 6.156], [2.878, 4.352, 9.752], [6.062, 10.117, 6.668], [10.09, 9.16, 5.257], [5.765, 5.757, 14.97], [6.029, 2.026, 8.784], [2.827, 2.926, 12.257], [9.2, 10.286, 6.033], [1.373, 9.451, 9.494], [1.453, 3.859, 9.198], [2.894, 9.585, 10.06], [9.614, 5.577, 7.694], [1.217, 2.642, 12.067], [8.115, 2.238, 15.007], [10.006, 2.4, 9.928], [6.267, 6.156, 8.223], [4.032, 6.966, 12.622], [4.55, 5.86, 6.313], [3.865, 0.038, 9.133], [10.116, 6.56, 5.326], [7.469, 5.895, 6.007], [5.995, 3.833, 6.784], [8.076, 2.392, 7.241], [5.412, 0.542, 9.306], [3.584, 8.135, 10.309], [9.087, 5.544, 6.118], [10.181, 2.186, 11.567], [3.85, 4.76, 8.484], [2.946, 10.281, 11.515], [1.063, 6.966, 12.664], [5.114, 5.895, 10.553], [0.104, 6.753, 11.397], [6.465, 2.39, 7.266], [9.962, 5.27, 11.346], [0.468, 6.881, 9.816], [7.838, 7.373, 12.053], [7.53, 0.925, 14.236], [9.609, 8.5, 17.05], [4.598, 0.523, 20.734], [8.09, 1.785, 22.313], [1.425, 4.505, 17.379], [0.903, 6.143, 18.511], [3.994, 5.719, 14.095], [6.336, 2.936, 22.742], [7.887, 4.61, 16.954], [7.72, 5.516, 15.056], [9.836, 4.37, 21.21], [7.487, 2.039, 16.56], [4.597, 5.773, 20.728], [9.843, 0.494, 22.687], [1.086, 0.528, 20.729], [4.592, 7.032, 22.31], [3.839, 1.747, 12.821], [9.76, 5.631, 14.906], [9.845, 8.186, 22.74], [8.093, 8.501, 20.926], [4.594, 8.5, 20.921], [10.119, 8.705, 14.991], [9.681, 2.326, 15.162], [4.59, 1.785, 22.313], [3.091, 2.113, 18.733], [4.656, 6.219, 18.583], [9.938, 1.939, 18.652], [6.116, 3.447, 17.357], [7.902, 7.17, 16.692], [1.087, 1.786, 22.311], [10.262, 9.86, 18.446], [1.087, 3.252, 20.92], [1.089, 7.036, 22.306], [2.504, 6.273, 15.133], [4.597, 2.454, 16.168], [1.152, 0.807, 18.59], [6.346, 0.495, 22.684], [4.59, 3.247, 20.918], [2.839, 5.743, 22.672], [9.842, 9.622, 21.213], [8.085, 5.778, 20.729], [2.838, 4.366, 21.207], [8.087, 3.251, 20.922], [1.081, 5.776, 20.726], [6.494, 7.238, 18.964], [2.809, 10.022, 19.043], [7.988, 9.748, 16.928], [0.698, 6.929, 14.704], [2.764, 6.475, 18.99], [2.84, 8.183, 22.738], [6.243, 9.845, 19.092], [4.55, 0.548, 18.62], [9.609, 7.3, 18.751], [6.34, 5.743, 22.686], [9.791, 4.752, 18.986], [6.34, 8.185, 22.743], [6.329, 8.56, 17.419], [6.345, 9.618, 21.215], [8.098, 0.528, 20.731], [2.891, 3.13, 17.075], [8.066, 5.96, 18.588], [6.338, 4.37, 21.212], [6.378, 4.665, 19.046], [9.837, 2.937, 22.74], [2.84, 0.494, 22.68], [8.091, 7.033, 22.314], [2.839, 2.934, 22.738], [4.759, 7.456, 17.074], [0.738, 7.257, 16.818], [1.092, 8.502, 20.916], [9.836, 5.744, 22.682], [2.843, 9.618, 21.213], [4.344, 4.562, 17.497], [3.152, 4.105, 13.314], [1.395, 1.792, 16.821], [8.038, 0.821, 18.45], [4.917, 10.032, 13.374], [6.047, 1.995, 18.673], [5.423, 0.759, 14.976], [8.967, 9.887, 13.457], [10.073, 3.355, 17.036], [5.094, 10.202, 16.838]]}, "structure_after_r2SCAN": {"cell_angstrom": [10.5, 10.5, 28.0], "elements": "O O Si O O O O Si Si O O Si O O O Si O O Si Si Si O O Si O O O Si O O Si Si O O O O O Si Si O O O Si Si O O Si O O Si O O O O O O O O O Si O Si Si O O O O Si Si O O Si O Hf O Hf O Hf Hf O O Hf Hf O O O O Hf O O O O O O O Hf O Hf O Hf O Hf O O Hf O O Hf O O O Hf O Hf O O O O O Hf O O O Hf O O O O Hf Hf O Hf Hf Hf O O O Hf O O O O O Hf O O O Sm O O Gd Sm Gd O", "tags": "0111010001010011100100100000110011000100101011101110101000011010111101111122111211212222112221121111121221112222222211111211121212211212222112221111111111", "positions_angstrom": [[2.293, 9.936, 7.233], [9.78, 0.738, 12.013], [3.833, 6.688, 11.112], [2.636, 5.667, 10.665], [10.026, 10.475, 7.438], [9.305, 7.944, 11.614], [7.614, 9.796, 6.129], [3.198, 8.731, 6.638], [0.568, 2.601, 8.706], [8.909, 3.217, 12.017], [9.346, 1.275, 5.341], [4.35, 0.286, 12.114], [1.461, 1.271, 8.714], [9.196, 4.045, 5.472], [7.689, 4.169, 14.194], [6.527, 6.068, 9.82], [7.318, 8.254, 13.274], [6.15, 9.936, 8.285], [1.002, 10.329, 8.132], [8.535, 4.72, 11.583], [3.392, 6.002, 7.514], [3.493, 7.612, 7.791], [7.77, 5.908, 12.541], [0.441, 7.893, 5.838], [5.853, 1.203, 6.323], [0.282, 7.858, 7.48], [1.754, 5.787, 7.581], [6.083, 5.442, 6.78], [7.058, 7.47, 10.496], [5.516, 0.486, 10.937], [0.398, 6.431, 8.29], [9.341, 2.633, 6.262], [7.592, 4.884, 10.246], [3.426, 3.165, 10.669], [2.081, 8.043, 5.566], [0.166, 2.857, 7.164], [4.703, 9.292, 6.156], [2.862, 4.35, 9.729], [6.062, 10.117, 6.668], [10.09, 9.16, 5.257], [5.593, 5.554, 15.108], [6.029, 2.026, 8.784], [2.761, 2.914, 12.147], [9.2, 10.286, 6.033], [1.386, 9.433, 9.485], [1.424, 3.876, 9.195], [2.907, 9.532, 10.063], [9.614, 5.577, 7.694], [1.162, 2.618, 11.989], [7.758, 2.621, 14.623], [9.965, 2.396, 9.868], [6.267, 6.156, 8.223], [4.02, 6.831, 12.704], [4.55, 5.86, 6.313], [3.869, -0.005, 9.133], [10.116, 6.56, 5.326], [7.469, 5.895, 6.007], [5.995, 3.833, 6.784], [8.076, 2.392, 7.241], [5.41, 0.535, 9.3], [3.606, 8.089, 10.363], [9.087, 5.544, 6.118], [10.121, 2.197, 11.495], [3.85, 4.76, 8.484], [2.949, 10.228, 11.519], [1.029, 7.248, 12.61], [5.129, 5.854, 10.583], [0.06, 6.898, 11.382], [6.465, 2.39, 7.266], [10.001, 5.376, 11.498], [0.455, 6.88, 9.809], [7.78, 7.495, 11.954], [7.02, 1.526, 13.684], [9.309, 8.969, 16.723], [4.217, 1.048, 20.356], [7.709, 2.31, 21.935], [1.025, 4.999, 17.239], [0.555, 6.668, 18.259], [3.816, 5.611, 14.178], [5.955, 3.461, 22.364], [7.615, 5.044, 16.671], [7.566, 6.07, 14.801], [9.456, 4.895, 20.833], [6.784, 2.55, 15.981], [4.217, 6.298, 20.351], [9.462, 1.019, 22.31], [0.706, 1.053, 20.352], [4.211, 7.557, 21.932], [3.759, 1.743, 12.741], [9.612, 5.971, 14.897], [9.465, 8.71, 22.362], [7.713, 9.026, 20.549], [4.214, 9.024, 20.544], [9.912, 8.98, 14.752], [9.213, 2.121, 15.114], [4.21, 2.31, 21.935], [2.678, 2.601, 18.385], [4.28, 6.795, 18.259], [9.596, 2.511, 18.33], [5.676, 4.141, 16.875], [7.596, 7.605, 16.345], [0.707, 2.31, 21.934], [9.87, 10.419, 18.03], [0.706, 3.777, 20.543], [0.709, 7.561, 21.929], [2.216, 6.172, 15.05], [4.085, 3.221, 15.675], [0.8, 1.353, 18.219], [5.966, 1.02, 22.307], [4.209, 3.772, 20.54], [2.459, 6.268, 22.295], [9.462, 10.147, 20.836], [7.705, 6.303, 20.352], [2.458, 4.891, 20.83], [7.707, 3.776, 20.545], [0.701, 6.301, 20.349], [6.132, 7.803, 18.574], [2.42, 10.545, 18.7], [7.63, 10.184, 16.403], [0.579, 7.225, 14.623], [2.414, 7.117, 18.67], [2.46, 8.708, 22.361], [5.887, 10.376, 18.712], [4.172, 1.09, 18.302], [9.265, 7.812, 18.398], [5.96, 6.268, 22.308], [9.392, 5.281, 18.683], [5.96, 8.71, 22.366], [5.951, 9.068, 17.018], [5.965, 10.143, 20.838], [7.717, 1.052, 20.354], [2.476, 3.7, 16.781], [7.708, 6.453, 18.249], [5.958, 4.895, 20.835], [6.016, 5.238, 18.654], [9.457, 3.462, 22.362], [2.46, 1.018, 22.303], [7.711, 7.558, 21.936], [2.458, 3.459, 22.36], [4.475, 7.864, 16.604], [0.527, 7.779, 16.589], [0.712, 9.027, 20.538], [9.456, 6.269, 22.305], [2.463, 10.143, 20.836], [3.869, 5.058, 17.399], [3.054, 4.125, 13.166], [1.032, 2.326, 16.457], [7.647, 1.386, 17.978], [4.923, 10.111, 13.422], [5.579, 2.57, 18.155], [5.023, 1.359, 14.762], [8.535, 10.3, 13.515], [9.731, 3.871, 16.612], [4.662, 10.692, 16.552]]}, "notes_on_the_results": {"known_limit": "Where our DFT code holds a lanthanide's 4f shell in the core, it uses pslibrary's PAW files with an added f projector. That projector was set by agreement with VASP, so a repeat in VASP isn't wholly independent. "}, "run_times": ["melt and quench of 2 cells with the learned potential PET-MAD, 64 runs (154 atoms): 2,703 to 4,880 s each on 4 vCPUs (AMD EPYC).", "r²SCAN relaxation in VASP, 128 runs (154 atoms): 825 to 3,685 s each on 16 vCPUs (AMD EPYC, Intel Xeon).", "HSE06 single point in VASP, 4 runs (154 atoms): 1,452 to 1,565 s each on 16 vCPUs (AMD EPYC)."]}